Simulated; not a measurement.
{"fragment": "SiI2", "formula": "SiI2", "face": "CoSi₂(111)", "about": "Part of a network of reactions for the thermal atomic layer deposition of CoSi2 on itself. The slab was cut from the crystal at rev-vdW-DF2's lattice (a = 5.349 Å), and is 10.7 Å thick, with its lowest 50% of atoms held and Si outermost. In rev-vdW-DF2 it had the lowest surface energy of 18 endings of 9 low-index faces that aren't polar, each in its smallest cell, at chemical potentials midway between those of the film's equilibria with its two neighbouring solids. In rev-vdW-DF2's tests of this slab with Cl, CO and an adatom, a finer k-mesh than the energies' moved an energy of adsorption by up to 0.02 eV (1.6%), a wider cell (where the site was the same) by 0.01 eV (1.2%), and more held layers by 0.09 eV (7.5%), where the percentages are of those energies' mean size.", "method": "Plane-wave PAW DFT. rev-vdW-DF2 made the structures and vibrations, from starts that learned potentials proposed, and r²SCAN+rVV10, optB88-vdW and RPBE are single points on those structures. optB88-vdW is close kin to rev-vdW-DF2, so their agreement shows little, and RPBE has no dispersion, so it binds large fragments too weakly. A star marks what is adsorbed. Each fragment is alone in its cell on a clean face, where a film that grows is crowded and rough. Energies are electronic, with no zero-point energy unless they say so. The slab is Co36Si72, with its lowest 54 atoms held, in a cell of 1.12 nm² by 27.5 Å, with a dipole correction. Its k-mesh is 2×2 shifted for structures and 3×3 shifted for energies, which are extrapolated from a Gaussian smearing of 0.2 eV. Each energy had a search for lower electronic states. rev-vdW-DF2's also tested for a magnet, and the other methods have spin only where it found one. Free molecules and solids were relaxed in rev-vdW-DF2 too, in cells and meshes of their own, and each method has one cutoff for them and the slab. Atoms count as bonded within 1.22 times the sum of their covalent radii plus 0.1 Å, and hollows of different stacking aren't told apart. Wavenumbers are with the slab held still, so by the reduced mass the stretch of a bond to one of its atoms is too low, by up to about half where that atom is much the lighter.", "search": "The learned potential PET-MAD relaxed 112 starts, which were made by docking it at random sites. It then tried 64 changes to the lowest. Another learned potential relaxed 144 more starts. DFT relaxed 2 of the proposed structures.", "known_errors": ["Against 9 binding energies of H, O and small molecules on Ru, Rh and Ir, derived from measurements, the mean absolute error was 0.33 eV (29% of the mean size) in rev-vdW-DF2, 0.49 (43%) in r²SCAN+rVV10, 0.33 (29%) in optB88-vdW and 0.29 (25%) in RPBE. In rev-vdW-DF2, all of them were too strong. RPBE's error is mostly that of NH₃ and two alkanes, which it binds too weakly or not at all. In rev-vdW-DF2, 7 differences between them of over 0.2 eV (0.61 on average) were 25% off, and 100% had the right sign. So rev-vdW-DF2 missed our pass mark (0.2 eV and 25%, with differences under 50% off and 85% right in sign). Trends between faces are barely tested. No measured case had a halogen, a precursor or a large ligand, or was on Mo or a compound.", "A random 75 early fragments were searched again, about three times as hard and from another seed. In rev-vdW-DF2 that found a state over 0.1 eV lower (3% of a mean formation energy) in 6 of them, by at most 0.8 eV. The larger ones among them had had about 50 to 65 starts on PET-MAD, where later ones have 112."], "first_starts_that_became_something_else_on_PET-MAD": {"2 I* + Si*": 18, "SiI* + I*": 13}, "adsorption_energy_eV": {"reaction": "SiI2(g) → SiI2*", "rev-vdW-DF2": -2.46, "r²SCAN+rVV10": -2.91, "optB88-vdW": -2.39, "RPBE": -1.61, "range": "1.30 eV, 55% of their mean size (0.52 eV without RPBE)", "signs": "agree"}, "formation_energy_eV": {"reaction": "2 HI(g) + SiH4(g) → SiI2* + 3 H2(g)", "rev-vdW-DF2": -2.54, "r²SCAN+rVV10": -2.73, "optB88-vdW": -2.52, "RPBE": -1.64, "range": "1.09 eV, 46% of their mean size (0.21 eV without RPBE)", "signs": "agree"}, "desorption": {"about": "Whole, by detailed balance with an ideal gas, assuming that every collision sticks with no barrier, on 15 sites a nm². It may react sooner. The adsorbate's atoms vibrate harmonically on a rigid slab, with imaginary modes and those under 50 cm⁻¹ raised to that, which understates the entropy of what is loosely bound.", "°C": [200, 300, 400], "rev-vdW-DF2_zero_point_change_on_adsorbing_eV": 0.04, "free_energy_of_adsorption_at_10_Pa_eV": {"rev-vdW-DF2": [-1.07, -0.8, -0.53], "r²SCAN+rVV10": [-1.53, -1.25, -0.98], "optB88-vdW": [-1.01, -0.73, -0.46], "RPBE": [-0.23, 0.05, 0.32]}, "log10_rate_constant_per_s": {"rev-vdW-DF2": [-7.7, -3.4, -0.3], "r²SCAN+rVV10": [-12.6, -7.4, -3.8], "optB88-vdW": [-7.0, -2.8, 0.1], "RPBE": [1.3, 4.1, 6.0], "range": [13.9, 11.5, 9.8], "range_without_RPBE": [5.6, 4.6, 3.9]}}, "in_rev-vdW-DF2": {"bonded": "Si to 1 Co and 1 Si", "bonds_to_the_slab_Å": {"Si2–Co(s)": [2.22], "Si2–Si(s)": [2.37]}, "own_bonds_Å": {"I1–Si2": 2.5, "Si2–I3": 2.5}, "bader_charge_e": 0.01, "bader_charges_e": {"I1": -0.41, "Si2": 0.83, "I3": -0.41}, "work_function_eV": {"clean": 5.15, "with_it": 5.06}, "d_band_centre_of_the_bonded_atoms_when_clean_eV": -1.26, "largest_move_of_a_slab_atom_Å": 0.16, "wavenumbers_cm-1": "12 24 25 63 66 117 203 334 404", "poses_and_their_eV_above_it_on_the_structures_mesh": [["Si to 1 Co and 1 Si", 0.0], ["I to 1 Co and 2 Si; Si to 1 Co and 2 Si", 0.08]], "structure_Å": "I1 0.00 0.00 3.16; Si2 1.14 1.60 1.62; I3 1.97 3.38 3.17; Co(s) 0.66 1.87 -0.54; Si(s) 2.71 0.69 0.10"}, "run_times": ["a search for a fragment's poses with the learned potential PET-MAD (111 atoms): 676 s on 16 vCPUs (AMD EPYC).", "relaxations with a learned potential, and not DFT (111 atoms): 16 s on one shared H100.", "rev-vdW-DF2 relaxation of a slab, 3 runs (108 to 111 atoms): 32 to 155 s each on 16 vCPUs (AMD EPYC).", "rev-vdW-DF2 single point on a slab, with a search for lower electronic states, 4 runs (108 to 111 atoms): 19 to 428 s each on 16 vCPUs (AMD EPYC).", "r²SCAN+rVV10 single point on a slab, with a search for lower electronic states, 2 runs (108 to 111 atoms): 115 to 342 s each on 16 vCPUs (AMD EPYC).", "optB88-vdW single point on a slab, with a search for lower electronic states, 2 runs (108 to 111 atoms): 45 to 133 s each on 16 vCPUs (AMD EPYC, Intel Xeon).", "RPBE single point on a slab, with a search for lower electronic states, 2 runs (108 to 111 atoms): 34 to 66 s each on 16 vCPUs (AMD EPYC).", "rev-vdW-DF2 force constants of an adsorbate by finite differences in the DFT code (111 atoms): 361 s on 16 vCPUs (Intel Xeon)."]}